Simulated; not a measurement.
{"formula": "CaPtAs", "space_group": "I4_1md", "property": "relaxed structure and formation energy", "method": {"name": "r²SCAN", "program": "our DFT code", "known_error": "On compounds other than oxides and halides in our tests, it missed measured formation enthalpies by 0.06 eV per atom and volumes by 1.6% on average. Its competing phases and elements may have used any of our builds. Put on one zero, their energies agreed within 0.13 meV per atom in nine of ten, but about one magnetic run in fifty ended in another state."}, "notes": ["A learned potential took the relaxation's first steps, and DFT finished it. No distortion of lower symmetry was looked for, except any that an order of spins or orbitals brings, so the crystal may be unstable against one.", "The values with spin–orbit coupling rest on a further run, with no atom moved. All the others leave it out. In our tests on six compounds, our DFT code and VASP differed by 0.01 eV per atom on average in the coupling's effect on the formation energy.", "The hull is built from a list of measured and predicted phases of these elements, in the same method. Most of those were relaxed by a learned potential and then loosely by DFT, which in a few left the potential's cell as it was.", "In our tests the cohesive energies of 22 transition metals missed by 0.4 eV per atom on average, and a compound carries its elements' errors in proportion.", "The states at the Fermi level are averaged over about 0.1 eV.", "A crystal with this formula and space group has been made, but this one began from another, predicted structure, and needn't have the same arrangement of atoms.", "The formation energy is relative to fcc Ca, fcc Pt and black As (not its usual form)."], "structure": {"cell": {"a": 4.138, "c": 14.906}, "sites": [["Ca", "4a", 0, 0, 0], ["Pt", "4a", 0, 0, 0.4174], ["As", "4a", 0, 0, 0.5805]], "relaxed_in": "r²SCAN", "before_relaxation": {"source": "a calculated one from the Alexandria database", "space_group": "I4_1md", "cell": {"a": 4.181, "c": 14.971}, "sites": [["Ca", "4a", 0, 0, 0], ["Pt", "4a", 0, 0, 0.4172], ["As", "4a", 0, 0, 0.581]]}}, "values": {"formation_energy_eV_per_atom": -1.153, "energy_above_hull_meV_per_atom": 0, "cohesive_energy_eV_per_atom": 4.7, "band_gap_eV": 0.0, "states_at_fermi_level_per_eV_per_atom": 0.3, "unenhanced_sommerfeld_coefficient_mJ_per_K2_per_mol_of_atoms": 0.7, "density_g_per_cm3": 8.07, "volume_Å3_per_atom": 21.27, "magnetic_order": "none", "formation_energy_with_spin_orbit_eV_per_atom": -1.131, "band_gap_with_spin_orbit_eV": 0.0, "states_at_fermi_level_with_spin_orbit_per_eV_per_atom": 0.31, "dimensions_of_bonding": 3, "is_polar": true, "nearest_neighbours_Å": {"Pt–As": 2.43, "Ca–As": 3.16}, "neighbours": {"Ca": "6 As (4 at 3.16 and 2 at 3.27 Å) and 6 Pt (4 at 3.17 and 2 at 3.24 Å) [CaAs₆ trigonal prism]", "Pt": "3 As (1 at 2.43 and 2 at 2.44 Å) [PtAs₃ trigonal plane]", "As": "3 Pt (1 at 2.43 and 2 at 2.44 Å) and 6 Ca (4 at 3.16 and 2 at 3.27 Å)"}, "lowest_mixture_of_other_formulas": [{"formula": "Ca3Pt2As3", "space_group": "Cmcm", "share_of_atoms": 0.711, "formation_energy_eV_per_atom": -1.152, "structure_is_from": "Alexandria"}, {"formula": "CaPt2", "space_group": "Fd-3m", "share_of_atoms": 0.167, "formation_energy_eV_per_atom": -1.024, "structure_is_from": "the Materials Project"}, {"formula": "CaPt4As6", "space_group": "C2/c", "share_of_atoms": 0.122, "formation_energy_eV_per_atom": -0.748, "structure_is_by_analogy": true}], "energy_above_that_mixture_meV_per_atom": -72}, "notes_on_the_results": {"notes": ["Through its 6 As, Ca shares faces with 2 Ca, edges with 6 Ca and 6 Pt, and corners with 12 Ca (Ca–As–Ca 135°) and 6 Pt. Through its 3 As, Pt shares edges with 6 Ca, and corners with 6 Ca and 6 Pt (Pt–As–Pt 116 to 122°).", "Another structure of this formula, one from the Materials Project in space group I4_1md too but with its atoms arranged differently, lies 8 meV per atom above the crystal.", "The relaxed crystal is itself among the listed phases, one from Alexandria.", "No lower state came from starting with parallel spins.", "Its electrons could fill whole bands, but these overlap the next by at least 1.72 eV."]}, "run_times": {"relaxation_and_ground_state": ["The learned potential PET-MAD, first guess at the structure, which DFT may not use (6 atoms): 15 s on 4 vCPUs (AMD EPYC).", "Our DFT code, r²SCAN single point, 5 runs (6 atoms): from 7 s (64 k-points, spin-polarised) to 16 s (800 k-points) on 4 vCPUs (AMD EPYC), summing to 52 s.", "Our DFT code, r²SCAN relaxation (6 atoms, 400 k-points, 5 steps): 18 s on 4 vCPUs (AMD EPYC).", "Our DFT code, r²SCAN single point with band energies (6 atoms, 400 k-points, bands at 172 k-points): 27 s on 4 vCPUs (AMD EPYC).", "Our DFT code, r²SCAN single point with density of states (6 atoms, 147 k-points, 1,176-point k-mesh for the density of states): 16 s on 4 vCPUs (AMD EPYC).", "Our DFT code, r²SCAN+SOC single point with density of states (6 atoms, 147 k-points, 1,176-point k-mesh for the density of states): 20 s on 16 vCPUs (AMD EPYC).", "Together these used 14 vCPU-minutes."]}}